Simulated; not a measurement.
{"step": "cyclo[C(CH)CHCHCHCH]* → cyclo[C(C)CHCHCHCH]* + H*", "face": "Ir(111)", "about": "Part of a network of reactions for the thermal atomic layer deposition of Ir on itself. The slab was cut from the crystal at rev-vdW-DF2's lattice (a = 3.859 Å), and is 11.1 Å thick, with its lowest 67% of atoms held. In rev-vdW-DF2's tests of this slab with Cl, CO and an adatom, a finer k-mesh than the energies' moved an energy of adsorption by up to 0.02 eV (1.0%), a wider cell (where the site was the same) by 0.05 eV (2.3%), and more held layers by 0.06 eV (2.9%), where the percentages are of those energies' mean size.", "method": "Plane-wave PAW DFT in our DFT code. rev-vdW-DF2 made the structures and vibrations, from starts that learned potentials proposed, and r²SCAN+rVV10, optB88-vdW and RPBE are single points on those structures. optB88-vdW is close kin to rev-vdW-DF2, so their agreement shows little, and RPBE has no dispersion, so it binds large fragments too weakly. A star marks what is adsorbed. Each fragment is alone in its cell on a clean face, where a film that grows is crowded and rough. Energies are electronic, with no zero-point energy unless they say so. The slab is Ir96, with its lowest 64 atoms held, in a cell of 1.03 nm² by 27.5 Å, with a dipole correction. Its k-mesh is 2×2 shifted for structures and 3×3 shifted for energies, which are extrapolated from a Gaussian smearing of 0.2 eV. Each energy had a search for lower electronic states. rev-vdW-DF2's also tested for a magnet, and the other methods have spin only where it found one. Wavenumbers are with the slab held still, so by the reduced mass the stretch of a bond to one of its atoms is too low, by up to about half where that atom is much the lighter. Reactants and products are each at their lowest found, and apart, from runs that aren't among those timed here. Atoms count as bonded within 1.22 times the sum of their covalent radii plus 0.1 Å, and hollows of different stacking aren't told apart.", "search": "The learned potential PET-MAD began 18 scans and 40 guesses with the bonds half made, and refined the lowest, which it also tried at 24 other places. Another learned potential climbed from 32 copies of the lowest tops. DFT tried 4 of the lowest paths, and a lower one may exist. Moves between sites and conformers are taken to be faster than the step. One calculator jumped between all these structures, which is the likely cause of any warning on its trajectory's energy.", "known_errors": ["Against 15 barriers of small molecules on Ru, Rh, Ir and NiAl, derived from measurements (three are those of functionals that match molecular beams, one of them RPBE), the mean absolute error was 0.41 eV (46% of the mean size) in rev-vdW-DF2, 0.50 (55%) in r²SCAN+rVV10, 0.35 (39%) in optB88-vdW and 0.16 (18%) in RPBE. On average rev-vdW-DF2 put the 7 from the gas 0.56 eV (77%) too low, the 5 splittings on the surface 0.29 eV (31%) too low and the 3 recombinations 0.28 eV (22%) too high. In rev-vdW-DF2, 29 differences between them of over 0.2 eV (0.87 on average) were 58% off, and 86% had the right sign. So rev-vdW-DF2 missed our pass mark (0.2 eV and 25%, with differences under 50% off and 85% right in sign). RPBE met it. Trends between faces are barely tested. No measured case had a halogen, a precursor or a large ligand, or was on Mo or a silicide.", "A random 162 steps were searched again on PET-MAD alone, about three times as hard and from another seed. In rev-vdW-DF2 its top was over 0.1 eV lower (about 14% of a typical barrier) in 24, and that much higher in 11. Only 10 of the lower ones were converged saddles that lead to the products, and those were at most 0.5 eV lower.", "As a test of the program alone, VASP made r²SCAN+rVV10 single points on the same structures for 1099 steps of smaller fragments without spin. Its barriers differed from our DFT code's by a mean 0.004 eV (0.6% of their mean size), and by at most 0.03."], "outcome": "The top is a saddle that was converged on DFT's forces, with a negative curvature along its mode. DFT relaxations from its two sides gave the structures before and after it. Those could stop at 0.05 eV/Å, so either may be a shelf and no true minimum.", "top_above_the_reactants_eV": {"rev-vdW-DF2": 0.63, "r²SCAN+rVV10": 0.61, "optB88-vdW": 0.71, "RPBE": 0.69, "range": "0.10 eV, 15% of their mean size (0.10 eV without RPBE)"}, "reaction_energy_eV": {"rev-vdW-DF2": 0.02, "r²SCAN+rVV10": -0.04, "optB88-vdW": 0.08, "RPBE": 0.07, "range": "0.12 eV, of values near zero (0.12 eV without RPBE)", "signs": "differ"}, "rates": {"about": "By transition-state theory, at kT/h over the highest in free energy of the top and the two sides, with no tunnelling, diffusion or count of equivalent paths. Where two fragments meet, a constant is per site, and is to be multiplied by both coverages. The adsorbate's atoms vibrate harmonically on a rigid slab, with imaginary modes and those under 50 cm⁻¹ raised to that, which understates the entropy of what is loosely bound.", "°C": [200, 300, 400], "forward": {"rev-vdW-DF2_zero_point_change_to_the_top_eV": -0.15, "rev-vdW-DF2_prefactor_over_the_top_at_300_°C_per_s": "9.7e+12", "log10_rate_constant_per_s": {"rev-vdW-DF2": [7.7, 8.7, 9.4], "r²SCAN+rVV10": [8.0, 8.9, 9.6], "optB88-vdW": [6.9, 8.0, 8.8], "RPBE": [7.1, 8.2, 9.0], "range": [1.1, 0.9, 0.8], "range_without_RPBE": [1.1, 0.9, 0.8]}}, "backward": {"rev-vdW-DF2_zero_point_change_to_the_top_eV": -0.04, "rev-vdW-DF2_prefactor_over_the_top_at_300_°C_per_s": "7.1e+12", "log10_rate_constant_per_s": {"rev-vdW-DF2": [6.7, 7.8, 8.6], "r²SCAN+rVV10": [6.3, 7.4, 8.3], "optB88-vdW": [6.5, 7.6, 8.4], "RPBE": [6.6, 7.7, 8.5], "range": [0.4, 0.4, 0.3], "range_without_RPBE": [0.4, 0.4, 0.3]}}}, "in_rev-vdW-DF2": {"apart": {"cyclo[C(CH)CHCHCHCH]*": "C to 2 Ir; C to 1 Ir (×5)", "cyclo[C(C)CHCHCHCH]*": "C to 3 Ir; C to 1 Ir (×5)", "H*": "H to 1 Ir"}, "along_the_path": {"before": {"eV_against_the_top_on_the_structures_mesh": -0.6, "parting_C1–H2_Å": 1.1, "bonded": "C to 2 Ir; C to 1 Ir (×5)"}, "top": {"eV_against_the_top_on_the_structures_mesh": 0.0, "parting_C1–H2_Å": 1.49, "bonded": "C to 3 Ir; H to 1 Ir; C to 1 Ir (×5)"}, "after": {"eV_against_the_top_on_the_structures_mesh": -0.52, "parting_C1–H2_Å": 2.47, "bonded": "C to 3 Ir; H to 1 Ir; C to 1 Ir (×5)"}}, "at_the_top": {"bonds_to_the_slab_Å": {"C1–Ir(s)": [1.97, 2.12, 2.15], "H2–Ir(s)": [1.71], "C3–Ir(s)": [2.16], "C4–Ir(s)": [2.23], "C6–Ir(s)": [2.23], "C8–Ir(s)": [2.27], "C10–Ir(s)": [2.13]}, "own_bonds_Å": {"C1–C3": 1.46, "C3–C4": 1.45, "C4–C6": 1.49, "C6–C8": 1.43, "C3–C10": 1.51, "C8–C10": 1.49}, "bader_charge_e": -0.39, "bader_charges_e": {"C1": -0.34, "C3": -0.05, "C4": -0.09, "C6": -0.08, "C8": -0.07, "C10": -0.08}, "work_function_eV": {"clean": 5.75, "with_it": 4.62}, "d_band_centre_of_the_bonded_atoms_when_clean_eV": -2.13, "largest_move_of_a_slab_atom_Å": 0.24, "wavenumbers_cm-1": "860i 141 200 276 322 372 468 482 509 577 587 646 729 751 811 827 854 872 909 945 952 1040 1149 1168 1212 1284 1291 1348 1787 3023 3091 3099 3110", "structure_Å": "C1 0.00 0.00 1.35; H2 -1.17 -0.77 1.85; C3 1.26 -0.25 2.05; C4 1.82 -1.59 2.17; H5 1.27 -2.46 2.52; C6 3.29 -1.45 2.29; H7 3.91 -2.21 2.77; C8 3.61 -0.06 2.25; H9 4.52 0.37 2.67; C10 2.38 0.76 2.08; H11 2.25 1.64 2.73; Ir(s) 1.32 -1.09 0.06; Ir(s) -0.13 1.47 0.05; Ir(s) -1.46 -1.00 0.19; Ir(s) 4.03 -1.01 0.23; Ir(s) 2.62 1.40 0.06"}}, "run_times": ["a search for a fragment's poses with the learned potential PET-MAD (107 atoms): 319 s on 16 vCPUs (AMD EPYC).", "a search for a step's saddles with the learned potential PET-MAD (107 atoms): 935 s on 16 vCPUs (AMD EPYC).", "rev-vdW-DF2 search for a saddle and its ends in our DFT code, with the learned potential PET-MAD choosing the steps, 2 runs (107 atoms): 478 to 781 s each on 16 vCPUs (AMD EPYC).", "rev-vdW-DF2 relaxation of a slab in our DFT code (96 atoms): 58 s on 16 vCPUs (AMD EPYC).", "rev-vdW-DF2 single point on a slab in our DFT code, with a search for lower electronic states, 3 runs (96 to 107 atoms): 30 to 457 s each on 16 vCPUs (AMD EPYC).", "r²SCAN+rVV10 single point on a slab in our DFT code, with a search for lower electronic states, 2 runs (96 to 107 atoms): 206 to 220 s each on 16 vCPUs (AMD EPYC).", "optB88-vdW single point on a slab in our DFT code, with a search for lower electronic states, 2 runs (96 to 107 atoms): 52 to 72 s each on 16 vCPUs (AMD EPYC).", "RPBE single point on a slab in our DFT code, with a search for lower electronic states, 2 runs (96 to 107 atoms): 39 to 52 s each on 16 vCPUs (AMD EPYC).", "searches for saddles and their ends with a learned potential, and not DFT (107 atoms): 13 s on one shared H100.", "rev-vdW-DF2 force constants of an adsorbate by finite differences in our DFT code, 2 runs (107 atoms): 605 to 748 s each on 16 vCPUs (AMD EPYC)."]}